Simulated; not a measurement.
{"formula": "Sc3MgN", "space_group": "P2_1/m", "property": "relaxed structure and formation energy", "method": {"name": "r²SCAN", "program": "dft", "known_error": "On compounds other than oxides and halides in our tests, it missed measured formation enthalpies by 0.06 eV per atom and volumes by 1.6% on average. Its competing phases and elements may have used any of our builds. Put on one zero, their energies agreed within 0.13 meV per atom in nine of ten, but about one magnetic run in fifty ended in another state."}, "notes": ["A learned potential took the relaxation's first steps, and DFT finished it. No distortion of lower symmetry was looked for, except any that an order of spins or orbitals brings, so the crystal may be unstable against one.", "The hull is built from a list of measured and predicted phases of these elements, in the same method. Most of those were relaxed by a learned potential and then loosely by DFT, which in a few left the potential's cell as it was.", "In our tests the cohesive energies of 22 transition metals missed by 0.4 eV per atom on average, and a compound carries its elements' errors in proportion.", "The states at the Fermi level are averaged over about 0.1 eV.", "A label such as Sc1 counts that element's sites, in the structure's order.", "The formation energy is relative to hcp Sc (ferromagnetic in r²SCAN, unlike the real metal; the moments lower that metal by about 40 meV per Sc atom), hcp Mg and N₂ molecules.", "r²SCAN can give a metal moments that are too large, or that the real one lacks, and can choose the wrong order."], "structure": {"cell": {"a": 5.589, "b": 3.233, "c": 10.712, "beta": 98.4}, "sites": [["Sc", "2e", 0.0354, 0.25, 0.3786], ["Sc", "2e", 0.62, 0.25, 0.1154], ["Sc", "2e", 0.8883, 0.25, 0.8854], ["Mg", "2e", 0.4621, 0.25, 0.6247], ["N", "2e", 0.254, 0.25, 0.001]], "relaxed_in": "r²SCAN", "before_relaxation": {"source": "a calculated one from the Alexandria database", "space_group": "P2_1/m", "cell": {"a": 5.609, "b": 3.229, "c": 10.776, "beta": 99.7}, "sites": [["Sc", "2e", 0.0428, 0.25, 0.3773], ["Sc", "2e", 0.6251, 0.25, 0.115], ["Sc", "2e", 0.8842, 0.25, 0.8845], ["Mg", "2e", 0.4556, 0.25, 0.625], ["N", "2e", 0.2547, 0.25, 0.0019]]}}, "values": {"formation_energy_eV_per_atom": -0.828, "energy_above_hull_meV_per_atom": 73, "cohesive_energy_eV_per_atom": 4.54, "band_gap_eV": 0.0, "states_at_fermi_level_per_eV_per_atom": 0.59, "unenhanced_sommerfeld_coefficient_mJ_per_K2_per_mol_of_atoms": 1.38, "density_g_per_cm3": 3.0, "volume_Å3_per_atom": 19.15, "magnetic_order": "antiferromagnetic", "kind_of_order_is_decided_in_this_method": true, "net_moment_μB_per_formula_unit": 0.0, "dimensions_of_bonding": 3, "is_polar": false, "nearest_neighbours_Å": {"Sc–N": 2.22, "Sc–Sc": 3.05, "Mg–Mg": 3.2}, "neighbours": {"Sc1": "7 Sc at 3.14 to 3.38 Å and 5 Mg (2 at 3.21, 2 at 3.24 and 1 at 3.29 Å) [cuboctahedron]", "Sc2": "3 N (2 at 2.22 and 1 at 2.23 Å), 10 Sc at 3.07 to 3.38 Å and 2 Mg at 3.31 Å", "Sc3": "3 N (1 at 2.23 and 2 at 2.24 Å), 11 Sc at 3.05 to 3.34 Å and 1 Mg at 3.40 Å", "Mg": "4 Mg (2 at 3.20 and 2 at 3.23 Å) and 8 Sc at 3.21 to 3.40 Å [cuboctahedron]", "N": "6 Sc (2 at 2.22, 2 at 2.23 and 2 at 2.24 Å) [NSc₆ octahedron, angles 86 to 94°]"}, "lowest_mixture_of_other_formulas": [{"formula": "Sc4Mg3", "space_group": "I4/mmm", "share_of_atoms": 0.467, "formation_energy_eV_per_atom": -0.036, "structure_is_from": "Alexandria"}, {"formula": "Sc6N5", "space_group": "C2/m", "share_of_atoms": 0.44, "formation_energy_eV_per_atom": -2.002, "structure_is_from": "Alexandria"}, {"formula": "Sc", "share_of_atoms": 0.093}], "energy_above_that_mixture_meV_per_atom": 70}, "notes_on_the_results": {"notes": ["Through their 3 N, Sc2 and Sc3 each share edges with 3 Sc, and corners with 9 Sc (Sc–N–Sc 92 to 180°). That count leaves out Mg.", "The crystal lies 73 meV per atom above another structure of this formula, one from Alexandria in space group Pm-3m. That structure has a formation energy of −0.901 eV per atom and 18.4 Å³ per atom, and is listed with 5 atoms in its primitive cell. On its own mesh of k-points, that structure's gap is zero in r²SCAN."]}, "run_times": {"relaxation_and_ground_state": ["The learned potential PET-MAD, first guess at the structure, which DFT may not use (10 atoms): 22 s on 4 vCPUs (AMD EPYC).", "r²SCAN single point, 2 runs (10 atoms): 18 s (168 k-points, light settings) and 34 s (60 k-points, spin-polarised) on 4 vCPUs.", "r²SCAN single point, 17 runs (spin-polarised): from 12 s (10 atoms, 196 k-points, light settings) to 2.9 min (20 atoms, 252 k-points) on 16 vCPUs, summing to 13 min.", "r²SCAN relaxation, 2 runs (spin-polarised): 52 s (20 atoms, 108 k-points, 4 steps) and 3.1 min (10 atoms, 216 k-points, 13 steps) on 16 vCPUs (Intel Xeon).", "r²SCAN single point with band energies (20 atoms, 252 k-points, bands at 201 k-points, spin-polarised): 78 s on 16 vCPUs (AMD EPYC).", "Together these used 5.0 vCPU-hours."]}}